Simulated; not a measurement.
{"formula": "La12MgAl3", "space_group": "P4/mmm", "property": "optical response and colour of a metal", "method": {"name": "r²SCAN", "program": "dft", "known_error": "In our tests on 21 metals, its reflectance near 633 nm missed the measured one by 4 percentage points in the median, but by 19 to 28 in copper, TiN and AuAl₂, and in an earlier test by 38 in VN."}, "notes": ["The spectrum is that of independent particles, without local fields or spin–orbit coupling. The free electrons' damping isn't calculated, but taken as 0.1 eV. The transitions between bands are smeared by 0.1 eV, and their lifetimes, which would smooth peaks and dips, are left out.", "A reflectance is a flat surface's at normal incidence, and the colour is that of its mirror reflection in daylight. They and ε are means over polarisations. The film is free-standing and has that mean ε, and the sunlight is AM1.5G. The sphere is far smaller than the wavelength, and a value for a range is a mean over photon energy.", "r²SCAN misplaces the f levels of La, so the transitions from or to them are unreliable.", "The lowest plasmon is taken as the first energy at which ε₁ rises through zero with an ε₂ under 2, or under 5 if that zero is sharp. The strongest peak of energy loss can lie far higher. Over 8 eV ε₁ often grazes zero, so the plasmon can be many eV wide, and another zero could have counted. Its energy hasn't been tested against measurement."], "structure": {"cell": {"a": 5.03, "c": 20.042}, "sites": [["La", "1a", 0, 0, 0], ["La", "1b", 0, 0, 0.5], ["La", "2g", 0, 0, 0.2522], ["La", "4i", 0, 0.5, 0.1312], ["La", "4i", 0, 0.5, 0.3766], ["Mg", "1c", 0.5, 0.5, 0], ["Al", "1d", 0.5, 0.5, 0.5], ["Al", "2h", 0.5, 0.5, 0.2522]], "relaxed_in": "r²SCAN", "starting_structure": "a calculated one from the Alexandria database"}, "values": {"unscreened_plasma_energy_of_free_electrons_eV": 3.47, "least_unscreened_plasma_energy_over_polarisations_eV": 3.29, "polarisation_of_plasmon_and_onset": "none, as they are those of the mean ε", "lowest_plasmon_eV": 10.02, "interband_onset_eV": null, "reflectance_percent": {"450 nm": 68, "550 nm": 71, "633 nm": 71, "650 nm": 70}, "permittivity_at_633_nm": {"ε1": -16, "ε2": 28}, "interband_ε2": {"0.5 eV": 58, "0.75 eV": 42, "1 eV": 45, "1.25 eV": 41, "1.5 eV": 36, "2 eV": 26, "3 eV": 8.6, "5 eV": 6.4}, "plasmonic_quality_−ε1/ε2_at_633_nm": 0.57, "colour_CIELAB": {"L*": 87, "a*": -1, "b*": 3, "C*": 3}, "sunlight_absorbed_by_an_opaque_piece_percent": 32, "daylight_through_a_10_nm_film_percent": 19, "width_of_hyperbolic_range_eV": 0.0, "absorption_of_a_small_sphere_in_water_um2_per_um3": {"400 to 700 nm": 15, "700 to 1350 nm": 3.6}, "mean_interband_ε2_from_800_to_2500_nm": 43}, "ground_state": {"method": "r²SCAN", "program": "dft", "energy_above_hull_meV_per_atom": 40, "magnetic_order": "none"}, "notes_on_the_results": {"notes": ["The free electrons' plasma energy is 3.47 eV (3.6 across c and 3.3 along c). With the transitions between bands, the lowest plasmon lies at 10.02 eV, where the mean ε₁ rises through zero and ε₂, with the free electrons' part, is 0.43.", "The mean ε₂ of the transitions between bands is already over 1 at 0.3 eV, the lowest energy that is looked at, so no onset is given. A clear window, in which it stays under 1 just above the plasmon, is looked for only where the plasmon lies under 5 eV.", "The absorption of a small sphere of it in water has no strong, clear peak between 0.5 and 5 eV, but rises to 83 μm² per μm³ by 5 eV. The sphere's plasmon needs ε₁ near −3.5 and a small ε₂.", "From 0.96 eV to 1.05 eV, ε₁ is negative for one polarisation and positive for another. But to count as hyperbolic it has to be larger in size than ε₂ in both, and no such range is 0.05 eV wide. Within that stretch it comes nearest at 1.01 eV, where ε is −0.34 + 47i across c and 0.29 + 46i along c."]}, "run_times": {"this_property": ["r²SCAN single point with independent-particle optics (16 atoms, 144 k-points, 359 bands, k·p interpolation between the k-points): 6.5 min on 4 vCPUs (AMD EPYC)."]}}